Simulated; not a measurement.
{"formula": "PdAsS", "space_group": "P2_13", "property": "band gap", "method": {"name": "HSE06, without phonons or spin–orbit coupling", "program": "dft", "known_error": "In our tests HSE06 closed several narrow gaps, of up to 0.3 eV, and an optical one of 0.75 eV. A zero can also be false where the real crystal has a lower symmetry."}, "notes": ["The calculation keeps the crystal's symmetry, so it could miss a gap that needs orbitals or charges to order, or atoms to pair."], "values": {"band_gap_eV": 0.0}, "structure": {"cell": {"a": 5.992}, "sites": [["Pd", "4a", 0.2491, 0.2491, 0.2491], ["As", "4a", 0.6381, 0.6381, 0.6381], ["S", "4a", 0.8563, 0.8563, 0.8563]], "relaxed_in": "r²SCAN", "starting_structure": "a measured one from the Crystallography Open Database"}, "ground_state": {"method": "r²SCAN", "program": "dft", "energy_above_hull_meV_per_atom": 0, "band_gap_eV": 0.0, "magnetic_order": "none"}, "run_times": {"this_property": ["HSE06 single point with band energies (12 atoms, 5×5×5 k-mesh, bands at 4 k-points): 98 s on 16 vCPUs (AMD EPYC).", "HSE06 single point (12 atoms, 5×5×5 k-mesh): 33 s on 16 vCPUs (AMD EPYC).", "Together these used 35 vCPU-minutes."]}}